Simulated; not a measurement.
{"what": "Modifying a surface, as before an etch: added Cl, on bare Pd(100)", "coverage": "12 Cl atoms in the cell, which is 9.9 per nm², or 3/4 for each (1×1) cell of the unreconstructed face", "series": "The coverage changes, through 1, 4, 8, 12, 16 and 24 in the cell.", "method": "Plane-wave PAW DFT in our DFT code, with a smooth cutoff centred on 570 eV, a Γ-centred 3×3 mesh, a dipole correction, and Gaussian smearing of 0.2 eV, extrapolated to zero. Slabs and gases were relaxed in r²SCAN+rVV10. RPBE and rev-vdW-DF2 are single points on the r²SCAN+rVV10 structures and lattice, and of those only rev-vdW-DF2 has dispersion. The cell keeps the untreated lattice, so a modified layer can be strained. Energies have no zero-point, thermal or spin–orbit terms, and none is a barrier. Each slab's energy had a search for lower electronic states, spin-polarised ones included. Each gas is the lowest of a few shapes, in each functional's own lowest spin, which needn't be the measured ground state.", "starting_surface": "Pd₈₀, over 121.1 Å². The slab was cut from the bulk crystal, with 5 atomic layers. The lowest 2 are held at the bulk's places.", "search": "Basin hopping with short anneals, on the learned potentials PET-MAD-XS and PET-MAD-S (1.6), which have no spin, tried 23,600 structures, with the added atoms on the surface, in its bonds and beneath it. From the lowest, 200 more were tried on another learned potential. The lowest structures at a lower coverage (repeated at other sites) and with other added elements were also tried here, first on a learned potential. The surface's own atoms could move, but none was added or lost. A structure didn't count if a molecule had come off, if two like added atoms had bonded, if one lay among the held atoms, or if it stood over 6 Å above the starting top. DFT calculated 20 of them and relaxed 9, with PET-MAD-S choosing the optimiser's steps. The lowest in this cell needn't be the real surface's form, nor one that it can reach.", "known_errors": "This kind's check against measurements passed for structures, and missed for energies and levels. In r²SCAN+rVV10, 25 bond lengths of adatoms on metals, Si and Ge were off by a mean 1.3% (0.03 Å), and the commonest site was right in all 30 layers, though for I on Ni(100) the lowest structure was a rebuilt one, and not the measured overlayer. It overbound H, O, Cl and I on metals by a mean 12% of the bond to the free atom (0.41 eV in 14 cases, against a mark of 8%), and by 28% in the four with a halogen. On those 14, rev-vdW-DF2 erred by 12% and RPBE by 5%. They take the lowest calculated coverage, which can be below the measured one. In r²SCAN+rVV10, eight changes of a work function, ionisation energy or electron affinity were off by a mean 38% (0.51 eV, against a mark of 25%), and 11 of 12 measured signs were right. The largest error was 87% (2.6 eV), for O on diamond, where the search found a rebuilt layer that the real surface needn't have. Against nine measured enthalpies of reactions among main-group gases, the bare electronic energies were off by a mean 2% (0.16 eV) in r²SCAN+rVV10, 8% in RPBE, 5% in rev-vdW-DF2 and 2% in HSE06. Against four of tungsten's fluorides, which also lack spin–orbit coupling, r²SCAN+rVV10 overbound by a mean 7% (0.9 eV). Removal energies haven't been checked against measurements, and aren't etch rates. They can jump by several eV between coverages, with how well the hole heals. Of about 1,600 whose remaining atoms another calculation also reached, a fifth were over 10% lower with the rest in its lowest known form. RPBE's removal energies can be far below the others'. In one test each on Si, TiN and HfO₂, relaxing the slabs in RPBE at its own volume raised them by 1, 5 and 19% (up to 0.65 eV), which closed under a fifth of that difference. A second search, twice as hard and from another seed, ended over 0.05 eV a cell above or below the first in 3 of 78 plain overlayers, and in 33 of 76 rebuilt layers. Those 33 differed by a median 3% of the mean reaction energy (0.04 eV), and four by over 10%. On the same structures and one k-point, VASP differed from our DFT code by a mean 0.7% in both 173 reaction energies (0.01 eV) and 100 removal energies (0.03 eV).", "doubts": ["Some of these results are doubtful; see the notes after them."], "lowest_structure_in_r²SCAN+rVV10": "The added atoms lie on the surface, and break none of its back bonds.", "reaction_energies_eV (negative is downhill)": [{"reaction": "1/2 Cl₂(g) → Cl(surface)", "mean_from_the_starting_surface": {"r²SCAN+rVV10": -1.67, "RPBE": -0.79, "rev-vdW-DF2": -1.39}, "methods_on_its_sign": "they agree", "mean_from_8_to_12_in_the_cell": {"r²SCAN+rVV10": -0.79, "RPBE": 0.02, "rev-vdW-DF2": -0.68}}, {"reaction": "Cl(g) → Cl(surface)", "mean_from_the_starting_surface": {"r²SCAN+rVV10": -2.98, "RPBE": -2.08, "rev-vdW-DF2": -2.81}, "methods_on_its_sign": "they agree"}, {"reaction": "HCl(g) → Cl(surface) + 1/2 H₂(g)", "mean_from_the_starting_surface": {"r²SCAN+rVV10": -0.71, "RPBE": 0.12, "rev-vdW-DF2": -0.53}, "methods_on_its_sign": "they disagree, though the two with dispersion agree"}], "taking_off_an_atom": {"about": "The energy to take one atom of the surface into the gas, alone or with ligands from within 5 Å. PET-MAD-S ranked up to 12 unlike atoms that have enough within that reach, mostly with only their own and the nearest others, and DFT relaxed what the easiest of those left behind. That had no further search, so each value is an upper bound on its reaction's energy in this cell. A lone atom was taken from a modified site. Bonds and moves are net changes, since a like atom can drop into the hole. Only these products were tried.", "from_this_surface": [{"leaves_as": "Pd(g)", "its_unpaired_electrons_in_r²SCAN+rVV10": 0, "energy_eV": {"r²SCAN+rVV10": 4.84, "RPBE": 3.03, "rev-vdW-DF2": 4.15}, "methods_on_the_sign": "they agree", "bonds_cut": {"Pd–Pd": 8, "Pd–Cl": 2}, "net_bonds_gained_by_the_rest": {"Pd–Cl": 1}, "atoms_tried": 1, "largest_move_of_the_rest_Å": 0.76, "doubts": ["Some of these results are doubtful; see the notes after them."], "notes_on_the_results": {"doubts": ["It's magnetic in r²SCAN+rVV10 (31.4 μB over all atoms) but hardly or not at all in RPBE, so that may be r²SCAN's known excess of magnetism.", "In r²SCAN+rVV10 the program warned of: unconfirmed state.", "In RPBE the program warned of: unconfirmed state.", "In rev-vdW-DF2 the program warned of: unconfirmed state."]}}, {"leaves_as": "PdCl₂(g)", "its_unpaired_electrons_in_r²SCAN+rVV10": 2, "energy_eV": {"r²SCAN+rVV10": 2.94, "RPBE": 0.05, "rev-vdW-DF2": 2.4}, "methods_on_the_sign": "they agree", "bonds_cut": {"Pd–Pd": 8, "Pd–Cl": 6}, "net_bonds_gained_by_the_rest": {"Pd–Cl": 1}, "its_ligands": "It had 2 of its 2 ligands, but by the net change it left 1 of those behind, and took 1 from other atoms.", "atoms_tried": 1, "largest_move_of_the_rest_Å": 1.72, "doubts": ["Some of these results are doubtful; see the notes after them."], "notes_on_the_results": {"doubts": ["It's magnetic in r²SCAN+rVV10 (32.2 μB over all atoms) but hardly or not at all in RPBE, so that may be r²SCAN's known excess of magnetism.", "In r²SCAN+rVV10 the program warned of: unconfirmed state.", "In RPBE the program warned of: unconfirmed state.", "In rev-vdW-DF2 the program warned of: unconfirmed state."]}}], "from_the_starting_surface": [{"leaves_as": "Pd(g)", "its_unpaired_electrons_in_r²SCAN+rVV10": 0, "energy_eV": {"r²SCAN+rVV10": 5.07, "RPBE": 3.61, "rev-vdW-DF2": 4.66}, "methods_on_the_sign": "they agree", "bonds_cut": {"Pd–Pd": 8}, "atoms_tried": 1, "largest_move_of_the_rest_Å": 0.07, "doubts": ["Some of these results are doubtful; see the notes after them."], "notes_on_the_results": {"doubts": ["It's magnetic in r²SCAN+rVV10 (28.3 μB over all atoms) but hardly or not at all in RPBE, so that may be r²SCAN's known excess of magnetism.", "In r²SCAN+rVV10 the program warned of: unconfirmed state.", "In RPBE the program warned of: unconfirmed state.", "In rev-vdW-DF2 the program warned of: unconfirmed state."]}}]}, "the_modified_layer": {"about": "All in r²SCAN+rVV10, as means over each group. For the surface's own atoms, two numbers are the values before and after the modification. Bonds are judged by distance. A back bond joins two of the starting surface's atoms, other than H and terminal groups, and counts as broken once it's 25% longer or another atom has gone into it. ICOHP (more negative for a stronger covalent bond, and not a bond energy) and the bond order ICOBI come from our DFT code's own, still provisional projection, and compare only between bonds of the same elements. Bader's charges are left out where their basins are in doubt. Löwdin's depend on the projection, and show only trends.", "added_atoms": [{"atoms": "8 Cl, bonded to 2 Pd", "height_over_those_Å": 1.9, "Bader_charge_e": -0.37, "Löwdin_charge_e": -0.3, "Cl–Pd": {"length_Å": 2.392, "ICOHP_eV": -1.9, "ICOBI": 0.3}}, {"atoms": "4 Cl, bonded to 4 Pd", "height_over_those_Å": 1.59, "Bader_charge_e": -0.33, "Löwdin_charge_e": -0.21, "Cl–Pd": {"length_Å": 2.513, "ICOHP_eV": -1.24, "ICOBI": 0.19}}], "lowest_and_highest_added_atom_over_the_starting_top_Å": [1.63, 1.95], "mean_distance_to_the_nearest_like_added_atom_Å": {"Cl": 3.31}, "the_surface's_atoms": [{"atoms": "16 Pd, bonded to 2 Cl of the added atoms", "rise_Å": 0.05, "Bader_charge_e": [-0.03, 0.27], "change_of_Löwdin_charge_e": 0.27, "size_of_the_Hirshfeld_moment_μB": [0.28, 0.51], "back_bonds_an_atom": {"before": 8.0, "kept": 8.0}, "kept_back_bonds": {"to": "Pd", "length_Å": [2.745, 2.759], "ICOHP_eV": [-0.94, -0.81], "ICOBI": [0.176, 0.15]}}], "broken_back_bonds_in_the_cell": 0, "the_cell's_net_and_summed_absolute_moments_μB": {"before": [28.15, 28.3], "after": [35.27, 35.3]}}, "levels_eV": {"work_function_before_and_after": {"r²SCAN+rVV10": [5.14, 6.34], "RPBE": [4.9, 5.91], "rev-vdW-DF2": [5.39, 6.2]}, "its_change": {"r²SCAN+rVV10": 1.21, "RPBE": 1.0, "rev-vdW-DF2": 0.81}}, "other_structures": {"others_that_r²SCAN+rVV10_relaxed_to_within_0.01_to_0.2_eV_a_cell": 1, "some_with_other_sites_or_bonds (which needn't be the next lowest)": [{"r²SCAN+rVV10_energy_above_this_one_eV_a_cell": 0.19, "added_atoms": "8 Cl bonded to 2 Pd; 1 Cl bonded to 2 Pd, with at least one of those over 0.6 Å above it; 1 Cl bonded to 3 Pd; 1 Cl bonded to 4 Pd; 1 Cl bonded to 5 Pd, with at least one of those over 0.6 Å above it. Broken bonds of the surface's own: 14."}]}, "structure": {"about": "Relaxed in r²SCAN+rVV10, in Cartesian Å, and without its 32 deepest atoms.", "cell": [[11.004, 0.0, 0.0], [0.0, 11.004, 0.0], [0.0, 0.0, 27.0]], "added": ["Cl 8.25 4.59 11.70", "Cl 2.75 4.59 11.70", "Cl 11.00 10.09 11.70", "Cl 5.50 10.09 11.70", "Cl 8.25 0.91 11.70", "Cl 2.75 0.91 11.70", "Cl 5.50 6.41 11.70", "Cl 11.00 6.41 11.70", "Cl 8.25 8.25 11.39", "Cl 2.75 8.25 11.39", "Cl 5.50 2.75 11.39", "Cl 11.00 2.75 11.39"], "others": ["Pd 6.88 6.87 9.80", "Pd 6.88 9.64 9.80", "Pd 9.63 1.37 9.80", "Pd 9.63 4.14 9.80", "Pd 1.38 6.87 9.80", "Pd 1.38 9.64 9.80", "Pd 4.13 1.37 9.80", "Pd 4.13 4.14 9.80", "Pd 6.87 1.37 9.80", "Pd 9.62 6.87 9.80", "Pd 1.37 1.37 9.80", "Pd 4.12 6.87 9.80", "Pd 6.87 4.14 9.80", "Pd 9.62 9.64 9.80", "Pd 1.37 4.14 9.80", "Pd 4.12 9.64 9.80", "Pd 8.25 8.25 7.86", "Pd 0.00 2.75 7.86", "Pd 2.75 8.25 7.86", "Pd 5.50 2.75 7.86", "Pd 5.50 10.98 7.84", "Pd 8.25 5.48 7.84", "Pd 0.00 10.98 7.84", "Pd 2.75 5.48 7.84", "Pd 8.25 0.03 7.84", "Pd 0.00 5.53 7.84", "Pd 2.75 0.03 7.84", "Pd 5.50 5.53 7.84", "Pd 5.50 8.25 7.80", "Pd 8.25 2.75 7.80", "Pd 0.00 8.25 7.80", "Pd 2.75 2.75 7.80", "Pd 4.12 9.63 5.88", "Pd 6.88 9.63 5.88", "Pd 9.62 6.88 5.88", "Pd 9.62 9.63 5.88", "Pd 1.37 4.13 5.88", "Pd 1.38 9.63 5.88", "Pd 4.13 4.13 5.88", "Pd 4.12 6.88 5.88", "Pd 4.13 1.37 5.88", "Pd 6.87 4.13 5.88", "Pd 6.88 6.88 5.88", "Pd 6.87 1.37 5.88", "Pd 9.64 4.13 5.88", "Pd 9.64 1.37 5.88", "Pd 1.38 6.88 5.88", "Pd 1.37 1.37 5.88"]}, "notes_on_the_results": {"doubts": ["It's magnetic in r²SCAN+rVV10 (35.3 μB over all atoms) but hardly or not at all in RPBE, so that may be r²SCAN's known excess of magnetism.", "In r²SCAN+rVV10 the program warned of: unconfirmed state.", "In RPBE the program warned of: unconfirmed state.", "In rev-vdW-DF2 the program warned of: unconfirmed state.", "Of the starting surface: It's magnetic in r²SCAN+rVV10 (28.3 μB over all atoms) but hardly or not at all in RPBE, so that may be r²SCAN's known excess of magnetism.", "Of the starting surface: In r²SCAN+rVV10 the program warned of: unconfirmed state.", "Of the starting surface: In RPBE the program warned of: unconfirmed state.", "Of the starting surface: In rev-vdW-DF2 the program warned of: unconfirmed state."]}, "run_times": ["r²SCAN+rVV10 relaxation of the starting surface in our DFT code, with other functionals' single points (80 atoms): 10,379 s on 16 vCPUs (Intel Xeon).", "r²SCAN+rVV10 relaxations of a gas in our DFT code, with other functionals' single points, 6 runs (1 to 3 atoms): 29 to 2,171 s each on 8 vCPUs (AMD EPYC).", "relaxations with the treatment undone, on the learned potential PET-MAD-S (1.6): 25 s on 32 vCPUs (Intel Xeon 6975P-C).", "r²SCAN+rVV10 relaxations of the surfaces that products leave behind, in our DFT code, with other functionals' single points, 2 runs (79 to 89 atoms): 2,116 to 6,619 s each on 32 vCPUs (AMD EPYC, Intel Xeon 6975P-C).", "basin hopping on the learned potentials PET-MAD-XS and PET-MAD-S (1.6), 2 runs (92 atoms): 1,769 to 2,257 s each on 16 vCPUs (AMD EPYC).", "random changes to structures, with no calculation: 7 s on 4 vCPUs (AMD EPYC).", "relaxations with a learned potential, and not DFT, 3 runs (92 atoms): 1 to 9 s each on one shared H100.", "r²SCAN+rVV10 relaxations of a coverage's candidates in our DFT code, with other functionals' single points (92 atoms): 8,690 s on 32 vCPUs (AMD EPYC)."]}